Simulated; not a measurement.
{"formula": "Sr3VBr8", "space_group": "C222", "property": "refractive index and optical absorption", "method": {"name": "r²SCAN+U+rVV10 by independent particles, moved to HSE06's gap, without excitons, local fields, phonons or spin–orbit coupling", "program": "dft", "known_error": "We have no test on magnets, and in our tests on 54 other crystals with direct gaps over 1.2 eV, it missed the refractive index measured below the gap by 3% on average."}, "notes": ["In a magnet one shift for all transitions is crude, and those within an ion's own shell, which colour many such crystals, are missing.", "The onsets share the error of HSE06's gap. In our tests on 44 magnetic insulators of 3d metals, HSE06 missed the measured gap, mostly an edge of absorption, by 0.7 eV on average, and was usually too wide.", "Coordinates of k are in the reciprocal axes of the conventional cell.", "The remaining notes are on the crystal's structure and ground state.", "In our tests on five chlorides and bromides, the gap in r²SCAN with a U was up to 1.5 eV too narrow.", "r²SCAN+U+rVV10 can choose the wrong magnetic order, or give one to a crystal that really has none."], "caution": "The crystal's structure or ground state is in some doubt; see the notes after the results.", "structure": {"cell": {"a": 8.471, "b": 12.27, "c": 8.454}, "sites": [["Sr", "2a", 0, 0, 0], ["Sr", "4k", 0.25, 0.25, 0.7429], ["V", "2d", 0, 0, 0.5], ["Br", "4g", 0, 0.2469, 0], ["Br", "4h", 0, 0.2172, 0.5], ["Br", "8l", 0.2288, 0.0024, 0.7229]], "relaxed_in": "r²SCAN+U+rVV10 (U = 1 eV on V)", "starting_structure": "a calculated one from the Alexandria database"}, "values": {"refractive_index_at_long_wavelengths": 1.71, "electronic_permittivity": 2.91, "refractive_index_at_589_nm": 1.73, "refractive_index_at_589_nm_by_polarisation": {"along a": 1.72, "along b": 1.73, "along c": 1.74}, "birefringence_at_long_wavelengths": 0.018, "birefringence_at_589_nm": 0.02, "abbe_number": 37, "onset_of_direct_absorption_at_1_per_μm_eV": 5.26, "onset_above_band_gap_eV": 1.04, "onset_of_direct_absorption_at_10_per_μm_eV": 6.29, "direct_absorption_at_589_nm_per_μm": 0, "efficiency_of_an_ideal_solar_cell_0.5_μm_thick_by_direct_absorption_percent": 0.0}, "ground_state": {"method": "r²SCAN+U+rVV10", "program": "dft", "energy_above_hull_meV_per_atom": 90, "magnetic_order": "ferromagnetic", "kind_of_order_is_decided_in_this_method": false}, "notes_on_the_results": {"notes": ["Every transition is moved up by 1.03 eV, which makes the least direct gap 4.25 eV, as in HSE06. The band gap in HSE06 is 4.22 eV, and without phonons nothing is absorbed between the two.", "The transition across r²SCAN+U+rVV10's least direct gap, at a point near k = (0.47, 0, 0.5), is forbidden or nearly so: its Kane energy 2|p|²/m is under 0.01 eV. The first transition at that point whose mean Kane energy is 1 eV or more lies 2.85 eV higher.", "Direct absorption that is under 1 per μm, but can still matter in a thick piece, begins at the least direct gap of 4.25 eV.", "Some polarisation reaches 1 per μm at 5.23 eV, and at 6.03 eV all of them do, a spread of 0.80 eV. By axis, it is first reached at 6.01 eV along a, 5.25 eV along b and 5.23 eV along c. In between, the strongest absorption falls back to 1.1 per μm, at 5.52 eV.", "Up to 11 eV, the mean ε₂, smoothed by 0.1 eV, has peaks of 4.0 at 7.6 eV and 4.8 at 9.4 eV.", "The remaining notes are on the crystal's structure and ground state.", "The magnetic order is undecided, since the lowest states are too close to rank with confidence. The spins lie 7.5 Å or more apart and hardly couple, so they would be paramagnetic at all but the lowest temperatures.", "The gap depends on the order: in r²SCAN+U+rVV10 and on the same k-points, another state, with opposed spins and no net moment, has a gap that is 0.15 eV wider."]}, "run_times": {"this_property": ["HSE06 single point with band energies (12 atoms, 3×3×3 k-mesh, bands at 6 k-points, spin-polarised): 86 s on 16 vCPUs (Intel Xeon).", "r²SCAN+U+rVV10 single point with independent-particle optics (12 atoms, 128 k-points, 64-point k-mesh for the optics, 146 bands, k·p interpolation between the k-points, spin-polarised): 2.6 min on 16 vCPUs (Intel Xeon).", "r²SCAN+U+rVV10 single point with independent-particle optics (12 atoms, 128 k-points, 1 k-point for the optics, 50 empty bands, spin-polarised): 58 s on 16 vCPUs (Intel Xeon).", "Together these used 80 vCPU-minutes."]}}